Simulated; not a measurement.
{"formula": "TlIrTeO6", "space_group": "Imma", "property": "magnetic ordering temperature, exchange couplings and magnons", "method": {"name": "r²SCAN linear response, with a classical Monte Carlo", "program": "The DFT code and UppASD 6.0.2"}, "notes": ["These values belong to the calculated collinear order, which may well not be the real one, and another order would have others.", "The spins are turned slightly, with all the electrons free to relax, and the energy is mapped on E = −Σ J e·e over pairs of unit vectors, so a positive J favours parallel spins.", "The model leaves out anisotropy, which can hold a collinear order against a small gain.", "The Curie–Weiss temperature is much rougher than an ordering temperature, and can have the wrong sign where couplings compete.", "A coupling's neighbours are the number of such pairs that an atom of its first site has, on average.", "With the same couplings, quantum spins S would have mean-field and Curie–Weiss temperatures (S + 1)/S times as large as these classical ones.", "The values leave out spin–orbit coupling.", "The remaining notes are on the crystal's structure and ground state.", "The magnetic orders were compared without spin–orbit coupling, which is strong on Ir, and can change which is lowest.", "r²SCAN can choose the wrong magnetic order, or give one to a crystal that really has none."], "caution": "Some of these results are doubtful; see the notes after them.", "values": {"neel_temperature_K": null, "mean_field_temperature_K": 86, "curie_weiss_temperature_K": -62, "model_keeps_the_order": false, "magnon_bandwidth_meV": null, "mean_spins_with_what_they_induce_μB": {"Ir": 1.64}, "chief_couplings": [{"pair": "Ir–Ir", "distance_Å": 3.52, "neighbours": 2, "spins": "opposed", "J_meV": -5.73}, {"pair": "Ir–Ir", "distance_Å": 6.2, "neighbours": 4, "spins": "opposed", "J_meV": -1.5}, {"pair": "Ir–Ir", "distance_Å": 7.04, "neighbours": 2, "spins": "parallel", "J_meV": 3.66}, {"pair": "Ir–Ir", "distance_Å": 7.13, "neighbours": 4, "spins": "parallel", "J_meV": -1.12}, {"pair": "Ir–Ir", "distance_Å": 7.13, "neighbours": 4, "spins": "parallel", "J_meV": -0.06}, {"pair": "Ir–Ir", "distance_Å": 8.04, "neighbours": 4, "spins": "opposed", "J_meV": 0.14}, {"pair": "Ir–Ir", "distance_Å": 10.57, "neighbours": 2, "spins": "opposed", "J_meV": -2.68}]}, "structure": {"cell": {"a": 7.044, "b": 7.229, "c": 10.071}, "sites": [["Tl", "4e", 0, 0.25, 0.6204], ["Ir", "4c", 0.25, 0.25, 0.25], ["Te", "4a", 0, 0, 0], ["O", "4e", 0, 0.25, 0.3203], ["O", "4e", 0, 0.25, 0.9299], ["O", "16j", 0.2002, 0.0469, 0.1251]], "relaxed_in": "r²SCAN", "starting_structure": "a calculated one from the Alexandria database"}, "ground_state": {"method": "r²SCAN", "program": "dft", "energy_above_hull_meV_per_atom": 44, "magnetic_order": "antiferromagnetic"}, "notes_on_the_results": {"notes": ["With all its spins parallel, the crystal lies 49 meV per spin above this order in r²SCAN, which is far more than in the model. So its spins don't follow the model, and none of these values can be relied on.", "In this calculation it is an insulator, with a gap of 0.41 eV. That is judged on a k-mesh, between whose points so narrow a gap may close.", "All of one atom's couplings add up to: Ir +22.1 meV. In such a sum each counts as positive where it favours this order. The model fades them out between 7 and 14 Å, and each sum is of the faded ones, though the chief couplings are given whole. In the model, parallel spins lie 19 meV per spin above this order, with the structure held.", "Cooled in UppASD, the model ends in a spiral or canted state, 0.05 meV per spin below this order. That gain is 0.4% of the cooled state's energy. In that state the Ir–Ir pairs at 6.20 Å that are opposed in this order have a mean cosine of −0.62, and the Ir–Ir pairs at 7.13 Å that are parallel in this order have a mean cosine of +0.62.", "In a classical Monte Carlo (UppASD) the cooled state orders at 30 K, against 86 K in mean field. Since that state isn't the collinear order that was calculated, only the mean-field figure, which is nearly the same for both, is given as a value. In two directions or three the order has next to no stiffness against a slow twist, since its couplings are weak there, or cancel. The Monte Carlo's figure then rests on what little holds the order together, and on the shape of the sample that was simulated, so it isn't given as a value. Whether and where the real crystal orders would also depend on quantum fluctuations and on the anisotropy, which is left out.", "The response is on a k-mesh of 125 points, with a smearing of 0.05 eV.", "The remaining notes are on the crystal's structure and ground state.", "The gap with spin–orbit coupling isn't given, since it didn't pass our checks.", "Without a U, the gap in r²SCAN of a compound with moments on an open d shell can be several times too narrow."]}, "run_times": {"this_property": ["r²SCAN single point (18 atoms, 4×4×4 k-mesh, spin-polarised, light settings): 7 s on 16 vCPUs (Intel Xeon).", "r²SCAN single point with exchange couplings (18 atoms, 5×5×5 k-mesh, spin-polarised): 1.8 min on 16 vCPUs (Intel Xeon).", "UppASD, classical Heisenberg Monte Carlo temperature scan with the model's ground state (2 spins and 90 couplings per cell, supercells of some thousands of spins): 84 s on 2 vCPUs (AMD EPYC).", "Together these used 33 vCPU-minutes."]}}